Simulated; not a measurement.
{"formula": "MnRh2IrS8", "space_group": "P2/m", "property": "altermagnetism and spin splitting", "method": {"name": "r²SCAN", "program": "dft", "known_error": "Its classing of a given order agreed with a second analysis for all 137 antiferromagnets in our tests, so it is as sure as the calculated order and structure."}, "notes": ["In the calculated order, spins are opposed in all of the Mn–Mn pairs at 4.70 Å and in none at 5.61 Å. The real crystal's pattern can be another.", "The values leave out spin–orbit coupling.", "The remaining notes are on the crystal's structure and ground state.", "Without a U, r²SCAN can turn an insulating sulfide or selenide with moments into a metal, as r²SCAN did GaV₄S₈ in our tests, though most such metals had no gap in HSE06 either."], "caution": "The crystal's structure or ground state is in some doubt; see the notes after the results.", "values": {"is_altermagnet": false, "largest_spin_moment_within_a_sphere_μB": 0.78}, "structure": {"cell": {"a": 4.701, "b": 7.126, "c": 5.615, "beta": 90.5}, "sites": [["Mn", "1a", 0, 0, 0], ["Rh", "2l", 0.5, 0.2456, 0.5], ["Ir", "1b", 0, 0.5, 0], ["S", "2m", 0.1979, 0, 0.635], ["S", "2n", 0.2073, 0.5, 0.6219], ["S", "4o", 0.2748, 0.2404, 0.1241]], "relaxed_in": "r²SCAN", "starting_structure": "a calculated one from the Alexandria database"}, "ground_state": {"method": "r²SCAN", "program": "dft", "energy_above_hull_meV_per_atom": 128, "magnetic_order": "antiferromagnetic", "kind_of_order_is_decided_in_this_method": false}, "notes_on_the_results": {"notes": ["It isn't an altermagnet, since a translation takes one spin's atoms to the other's, which makes the two spins' bands the same at every k-point. None of the orders that were searched is one.", "The remaining notes are on the crystal's structure and ground state.", "The magnetic order is undecided, since the lowest states are too close to rank with confidence. Only some starts reach its moments, and DFT often gives such a metal moments that the real one lacks, so this one's may not be real."]}}